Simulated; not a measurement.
{"formula": "Mg3HgO4", "space_group": "Cmmm", "property": "point defect", "of": {"defect": "Li on Hg's site"}, "method": {"name": "r²SCAN supercell at one k-point, searched from several starting structures in PBEsol, relaxed in VASP, given its energies by single points in our DFT code, corrected for its size, and set against HSE06's band edges", "program": "VASP 6.6.1 for the supercells' structures, with our DFT code for their energies, our DFT code for the band edges and the permittivity, and pydefect 0.10.1 for the correction", "known_error": "Twenty-four acceptors' levels were 0.26 eV from measured ones on average, and mostly too deep, and localised holes were up to 0.8 eV too deep; formation energies were 0.5 eV off for Schottky and Frenkel pairs, nearly all in halides, and a like calculation of neutral oxygen vacancies was 0.8 eV off. All those tests but the oxygen vacancies' had VASP's energies for the supercells, and not our DFT code's. The cells weren't relaxed again in our DFT code, which would usually change the energies only slightly."}, "notes": ["Charges from +1 to −1 were calculated, in a supercell of 96 atoms whose images lie 10.8 Å apart. There, at one mean-value k-point, away from Γ, VASP relaxed ten defect structures with PBEsol, and then, with r²SCAN, the best at each charge that the defect held. A relaxation stops, often at its first step in the second functional, once it is predicted to gain under 4 meV more in the first or 8 meV in the second, and that gain is counted. One that runs out of steps may have up to 50 meV left. The size correction (after Kumagai and Oba) uses a static permittivity of 18 to 22 by axis.", "Only the nearest neighbours are listed, so longer bonds may be left out.", "The remaining notes are on the crystal's structure and ground state.", "The gap in r²SCAN is typically 20 to 30% too narrow, by our tests."], "caution": "Some of these results are doubtful; see the notes after them.", "values": {"host_band_gap_eV": 2.15, "stable_charges": [0, -1], "further_charges_may_be_stable": true, "transition_levels": [{"charges": "0/-1", "above_valence_band_eV": 0.69, "below_conduction_band_eV": 1.46, "kind": "hole localised at the defect"}], "formation_energy_with_fermi_level_at_valence_band_top_eV": {"0": -0.24, "-1": 0.44}, "formation_energy_with_fermi_level_in_mid_gap_eV": -0.63, "growth_for_these_energies": {"chemical_potentials_from_elements_at_0_K_eV": {"Li": -2.88, "Hg": 0.0}, "in_equilibrium_with": ["the phases into which the crystal would decompose, in its place", "elemental Hg", "solid MgO from the Materials Project", "solid MgHgO₂ (structure by analogy)", "solid Li₂HgO₂ from our own calculations"]}, "unpaired_electrons": {"0": 1, "-1": 0}}, "structure": {"cell": {"a": 6.297, "b": 8.805, "c": 3.1}, "sites": [["Mg", "2a", 0, 0, 0], ["Mg", "4f", 0.25, 0.25, 0.5], ["Hg", "2b", 0.5, 0, 0], ["O", "4h", 0.2184, 0, 0.5], ["O", "4i", 0, 0.2371, 0]], "relaxed_in": "r²SCAN", "starting_structure": "a guess, made by putting other elements into a known structure and scaling its cell"}, "ground_state": {"method": "r²SCAN", "program": "our DFT code", "energy_above_hull_meV_per_atom": 171, "magnetic_order": "none"}, "notes_on_the_results": {"notes": ["Its formation energy is below zero at every Fermi level, so either the crystal takes up this defect in bulk, or a competing phase that would limit it isn't listed.", "Aligned by the mean electrostatic potential, HSE06's valence-band top lies 0.74 eV below r²SCAN's, and its conduction-band bottom 0.17 eV above r²SCAN's, whose gap is 1.23 eV with the supercell's settings. These values leave out spin–orbit coupling, which narrows the ground state's gap by 0.05 eV. Unless it is said below, a deep level stays put while those edges move, so its depth changes by that edge's shift.", "The formation energies and levels are from single points in our DFT code with r²SCAN, at the same k-point, on the structures that VASP relaxed: the perfect cell's and the defect's at charges of +1 and −1, and also as the trapped hole distorts it. The elements' energies are our DFT code's too, as the chemical potentials are. The structures, the spins, the orbitals that decide which states count and the relaxation that follows a capture are VASP's. So are r²SCAN's own gap and band edges above, and the energy by which the perfect crystal traps a carrier, which therefore compares only roughly with the energies here.", "At the level (0/−1) the hole is localised on and around one Hg (one with 6 O neighbours). Its energy is taken from the orbital that it empties, in the distorted cell with that orbital filled, since r²SCAN would spread it out, and moves with the valence-band top from r²SCAN to HSE06. In our tests holes that spread this far over their neighbours came out 0.2 to 0.3 eV too deep in a cell of the usual size. It isn't known whether the defect can turn positive, since no starting structure put a second hole into the first one's distortion.", "At a charge of −1, it has 6 O at 2.20 to 2.30 Å, where Hg had 6 O at 2.31 to 2.35 Å. At a charge of 0 the defect has the localised hole. 35% of its orbital is on one Hg, with 56% in all on four O nearby. The Hg's 6 bonds to O, of 2.30 to 2.41 Å, change by between −0.18 and +0.05 Å.", "By these energies the crystal can't form from O₂ at 1000 K and 1 bar (−1.10 eV for O), so, of the growths that its competing phases allow, the one that needs the least of that gas is taken, whether or not it is the best. These energies put the crystal 171 meV per atom above its competing phases of other formulas, so it is taken as level with them, which narrows the chemical potentials' range or fixes them.", "The following capture's numbers are only for information, and aren't settled, since the carrier is loosely trapped, and in GaN such a one's emission came out 0.8 eV too low. At a charge of 0 the defect can capture an electron from the conduction-band bottom, which frees 1.46 eV. The atoms then move, by 2.5 amu^½ Å in mass-weighted distance, and give 1.04 eV to phonons, so the emission peaks at 0.42 eV. Of that relaxation, 0.34 eV is the correction for the cell's size, mostly for the ions' polarisation beyond it. The motion and its forces are only those within the cell. By the forces that set off that motion, the phonons' mean energy is 63 meV, and so the Huang–Rhys factor is 16. That makes the band 0.60 eV wide at half its height in the cold, and 0.66 eV at 300 K. The two states' parabolas cross 0.04 eV up, which is the classical barrier to capture without light. Any error in HSE06's gap passes into these energies.", "By this method a hole also traps itself in the perfect crystal, by 0.34 eV, so no more than the rest of its depth binds it to the defect.", "With the Fermi level at the valence-band top, the formation energy is 1.91 eV at a charge of +1. By these runs that charge is never stable, and in a larger cell the defect may not keep it.", "With the Fermi level less than 1.70 eV below the conduction-band bottom its energy is below zero, so it would form until it had pushed the Fermi level back. No growth is in equilibrium with so unstable a crystal. Its own atoms' chemical potentials are on average 0.17 eV higher than those that are used, and one element's may be many times that, which would shift the formation energies, but not the levels."]}, "run_times": {"this_property": ["Our DFT code, r²SCAN single point, 5 runs: from 4 s (8 atoms, 120 k-points) to 44 s (96 atoms, 1 k-point, charged cell) on 4 vCPUs, summing to 2.9 min.", "Our DFT code, HSE06 single point with band energies (8 atoms, 225 k-points, bands at 4 k-points): 50 s on 16 vCPUs (AMD EPYC).", "Our DFT code, r²SCAN single point with band energies, 2 runs (8 atoms, 250 k-points): 4 s (bands at 4 k-points) and 8 s (bands at 22 k-points) on 4 vCPUs.", "Our DFT code, r²SCAN DFPT Γ-point phonons, permittivity and Born charges with their ground state (8 atoms, 180 k-points, further k-points of its own for the field's response): 21 s on 16 vCPUs (AMD EPYC).", "pydefect, finite-size charge corrections, 15 runs: 2 to 3 s each on 4 vCPUs (AMD EPYC), summing to 33 s.", "Its runs, timed or not, include those on the perfect crystal, and any on an element, but not those behind its hull of competing phases."]}}